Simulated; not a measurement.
{"formula": "CoPdO2", "space_group": "R-3m", "property": "formation and cohesive energy", "units": {"formation energy": "eV per atom", "cohesive energy": "eV per atom"}, "notes": ["These energies are for 0 K, without zero-point motion, and without spin–orbit coupling unless their method names it.", "The starting structure is a calculated one from the Materials Project, with 4 atoms in the primitive cell.", "The ground states with a U are in r²SCAN+U (U = 2.3 eV on Co) and PBE+U (U = 3.32 eV on Co).", "A method without structure_from relaxed the crystal itself. Its time sums all of its runs on this crystal, with any search of magnetic orders. A method with structure_from starts from that ground state, whose runs its time leaves out, and so does one with relaxed_again_from, which then relaxes the crystal by its own method. Runs on elements and free atoms, which many crystals share, are mostly left out too. Machines differ, so like runs' times can differ severalfold. K-points are counted before symmetry."], "calculated": {"the local density approximation": [{"method": "LDA", "program": "our DFT code", "notes": ["Its PAW files were made for PBE, and in tests two programs' LDA formation energies typically differed by 0.01 eV per atom, and by 0.02 in oxides."], "values": {"formation energy": -1.134}, "vCPU_hours": 0.13, "longest_run": "Our DFT code, LDA relaxation (4 atoms, 1,323 k-points, 5 steps): 9 s on 4 vCPUs (Intel Xeon)"}], "GGAs": [{"method": "BLYP", "program": "our DFT code", "values": {"formation energy": -0.954}, "vCPU_hours": 0.27, "longest_run": "Our DFT code, BLYP single point (8 atoms, 200 k-points, spin-polarised, light settings): 20 s on 4 vCPUs (Intel Xeon)", "notes_on_the_results": {"notes": ["Its formation energy is from ferromagnetic hcp Co (space group P6_3/mmc), fcc Pd (space group Fm-3m, ferromagnetic in BLYP, unlike the real metal) and O₂ molecules."]}}, {"method": "PBE", "program": "our DFT code", "values": {"formation energy": -0.84}, "vCPU_hours": 0.24, "longest_run": "Our DFT code, PBE relaxation (4 atoms, 1,323 k-points, spin-polarised, 5 steps): 17 s on 4 vCPUs (Intel Xeon)"}, {"method": "PBEsol", "program": "our DFT code", "values": {"formation energy": -0.912}, "vCPU_hours": 0.25, "longest_run": "Our DFT code, PBEsol single point with band energies (4 atoms, 1,323 k-points, bands at 582 k-points): 15 s on 4 vCPUs (Intel Xeon)"}, {"method": "revPBE", "program": "our DFT code", "values": {"formation energy": -0.707}, "vCPU_hours": 0.23, "longest_run": "Our DFT code, revPBE single point (8 atoms, 200 k-points, spin-polarised, light settings): 17 s on 4 vCPUs (Intel Xeon)", "notes_on_the_results": {"notes": ["Its formation energy is from ferromagnetic hcp Co (space group P6_3/mmc), fcc Pd (space group Fm-3m, ferromagnetic in revPBE, unlike the real metal) and O₂ molecules."]}}, {"method": "RPBE", "program": "our DFT code", "values": {"formation energy": -0.694}, "vCPU_hours": 0.29, "longest_run": "Our DFT code, RPBE single point (8 atoms, 216 k-points, spin-polarised, light settings): 18 s on 4 vCPUs (Intel Xeon)", "notes_on_the_results": {"notes": ["Its formation energy is from ferromagnetic hcp Co (space group P6_3/mmc), fcc Pd (space group Fm-3m, ferromagnetic in RPBE, unlike the real metal) and O₂ molecules."]}}], "GGAs with dispersion forces": [{"method": "BEEF-vdW", "program": "VASP 6.6.1", "values": {"formation energy": -0.822}, "notes_on_the_results": {"notes": ["Its formation energy is from ferromagnetic hcp Co (space group P6_3/mmc), fcc Pd (space group Fm-3m, ferromagnetic in BEEF-vdW, unlike the real metal) and O₂ molecules."]}}, {"method": "optB86b-vdW", "program": "VASP 6.6.1", "values": {"formation energy": -0.997}, "notes_on_the_results": {"notes": ["Its formation energy is from ferromagnetic hcp Co (space group P6_3/mmc), fcc Pd (space group Fm-3m, ferromagnetic in optB86b-vdW, unlike the real metal) and O₂ molecules."]}}, {"method": "optB88-vdW", "program": "VASP 6.6.1", "values": {"formation energy": -1.074}, "notes_on_the_results": {"notes": ["Its formation energy is from ferromagnetic hcp Co (space group P6_3/mmc), fcc Pd (space group Fm-3m, ferromagnetic in optB88-vdW, unlike the real metal) and O₂ molecules."]}}, {"method": "PBE+D3", "program": "our DFT code", "values": {"formation energy": -0.853}, "vCPU_hours": 0.24, "longest_run": "Our DFT code, PBE+D3 single point (8 atoms, 200 k-points, spin-polarised, light settings): 15 s on 4 vCPUs (Intel Xeon)"}, {"method": "rev-vdW-DF2", "program": "VASP 6.6.1", "values": {"formation energy": -0.989}, "notes_on_the_results": {"notes": ["Its formation energy is from ferromagnetic hcp Co (space group P6_3/mmc), fcc Pd (space group Fm-3m, ferromagnetic in rev-vdW-DF2, unlike the real metal) and O₂ molecules."]}}, {"method": "revPBE+D3", "program": "our DFT code", "values": {"formation energy": -0.742}, "vCPU_hours": 0.27, "longest_run": "Our DFT code, revPBE+D3 relaxation (4 atoms, 1,323 k-points, spin-polarised, 6 steps): 15 s on 4 vCPUs (AMD EPYC)"}, {"method": "rVV10", "program": "VASP 6.6.1", "values": {"formation energy": -1.03}, "notes_on_the_results": {"notes": ["Its formation energy is from ferromagnetic hcp Co (space group P6_3/mmc), fcc Pd (space group Fm-3m, ferromagnetic in rVV10, unlike the real metal) and O₂ molecules."]}}, {"method": "vdW-DF-cx", "program": "VASP 6.6.1", "values": {"formation energy": -0.949}}, {"method": "vdW-DF2", "program": "VASP 6.6.1", "values": {"formation energy": -1.131}, "notes_on_the_results": {"notes": ["Its formation energy is from ferromagnetic hcp Co (space group P6_3/mmc), fcc Pd (space group Fm-3m, ferromagnetic in vdW-DF2, unlike the real metal) and O₂ molecules."]}}, {"method": "vdW-DF3-opt2", "program": "VASP 6.6.1", "values": {"formation energy": -1.021}, "notes_on_the_results": {"notes": ["Its formation energy is from ferromagnetic hcp Co (space group P6_3/mmc), fcc Pd (space group Fm-3m, ferromagnetic in vdW-DF3-opt2, unlike the real metal) and O₂ molecules."]}}], "meta-GGAs": [{"method": "LAK", "program": "VASP 6.6.1", "values": {"formation energy": -1.181}, "notes_on_the_results": {"notes": ["Its formation energy is from ferromagnetic fcc Co (space group Fm-3m; LAK puts this form 66 meV per atom lower than hcp Co), fcc Pd (space group Fm-3m, ferromagnetic in LAK, unlike the real metal) and O₂ molecules."]}}, {"method": "MS2", "program": "VASP 6.6.1", "values": {"formation energy": -1.164}, "notes_on_the_results": {"notes": ["Its formation energy is from ferromagnetic fcc Co (space group Fm-3m, not its usual form), fcc Pd (space group Fm-3m, ferromagnetic in MS2, unlike the real metal) and O₂ molecules."]}}, {"method": "revTPSS", "program": "VASP 6.6.1", "notes": ["In our tests this functional took one or more elements, which it isn't run on, to energies that seem too low by over 0.1 eV per atom. A compound could do the same."], "values": {"formation energy": -0.85}, "notes_on_the_results": {"notes": ["Its formation energy is from ferromagnetic hcp Co (space group P6_3/mmc), fcc Pd (space group Fm-3m, ferromagnetic in revTPSS, unlike the real metal) and O₂ molecules."]}}, {"method": "r²SCAN", "program": "our DFT code", "values": {"formation energy": -1.07, "cohesive energy": 4.7}, "vCPU_hours": 0.8, "longest_run": "Our DFT code, r²SCAN relaxation (4 atoms, 6,125 k-points, spin-polarised, 7 steps): 56 s on 16 vCPUs (AMD EPYC)", "notes_on_the_results": {"notes": ["Its formation energy is from ferromagnetic fcc Co (space group Fm-3m, lower in r²SCAN than its usual form), fcc Pd (space group Fm-3m, ferromagnetic in r²SCAN, unlike the real metal; the moments lower it by about 10 meV per atom) and O₂ molecules."]}}, {"method": "r²SCAN", "program": "VASP 6.6.1", "values": {"formation energy": -1.07, "cohesive energy": 4.67}, "notes_on_the_results": {"notes": ["Its formation energy is from ferromagnetic fcc Co (space group Fm-3m, lower in r²SCAN than its usual form), fcc Pd (space group Fm-3m, ferromagnetic in r²SCAN, unlike the real metal; the moments lower it by about 10 meV per atom) and O₂ molecules."]}}, {"method": "r²SCAN+D3", "program": "our DFT code", "values": {"formation energy": -1.079}, "vCPU_hours": 0.34, "longest_run": "Our DFT code, r²SCAN+D3 single point (8 atoms, 200 k-points, spin-polarised, light settings): 14 s on 4 vCPUs (Intel Xeon)", "notes_on_the_results": {"notes": ["Its formation energy is from ferromagnetic fcc Co (space group Fm-3m; r²SCAN+D3 puts this form 24 meV per atom lower than hcp Co), fcc Pd (space group Fm-3m, ferromagnetic in r²SCAN+D3, unlike the real metal; the moments lower it by about 10 meV per atom) and O₂ molecules."]}}, {"method": "r²SCAN+D4", "program": "our DFT code", "values": {"formation energy": -1.104}, "vCPU_hours": 0.53, "longest_run": "Our DFT code, r²SCAN+D4 relaxation (4 atoms, 5,776 k-points, spin-polarised, 4 steps): 45 s on 16 vCPUs (Intel Xeon)", "notes_on_the_results": {"notes": ["Its formation energy is from ferromagnetic fcc Co (space group Fm-3m; r²SCAN+D4 puts this form 26 meV per atom lower than hcp Co), fcc Pd (space group Fm-3m, ferromagnetic in r²SCAN+D4, unlike the real metal; the moments lower it by about 10 meV per atom) and O₂ molecules."]}}, {"method": "r²SCAN+rVV10", "program": "our DFT code", "values": {"formation energy": -1.114, "cohesive energy": 4.9}, "vCPU_hours": 0.32, "longest_run": "Our DFT code, r²SCAN+rVV10 single point with band energies (4 atoms, 1,323 k-points, bands at 582 k-points): 17 s on 4 vCPUs (Intel Xeon)", "notes_on_the_results": {"notes": ["Its formation energy is from ferromagnetic fcc Co (space group Fm-3m, lower in r²SCAN+rVV10 than its usual form), fcc Pd (space group Fm-3m, ferromagnetic in r²SCAN+rVV10, unlike the real metal; the moments lower it by about 10 meV per atom) and O₂ molecules."]}}], "functionals with a Hubbard U": [{"method": "PBE+U", "program": "our DFT code", "is_fitted_to_such_measurements": true, "notes": ["The reference energies of O₂, F₂, Cl₂ and each metal with a U, and most values of U, were fitted to measured formation enthalpies, which may have included this crystal's."], "values": {"formation energy": -1.019}, "vCPU_hours": 0.75, "longest_run": "Our DFT code, PBE+U relaxation (4 atoms, 5,324 k-points, spin-polarised, 5 steps): 50 s on 16 vCPUs (Intel Xeon)", "notes_on_the_results": {"notes": ["Its formation energy is from Co's fitted energy, fcc Pd (space group Fm-3m, ferromagnetic in PBE+U, unlike the real metal) and O₂'s fitted energy."]}}, {"method": "r²SCAN+U", "program": "our DFT code", "is_fitted_to_such_measurements": true, "notes": ["The reference energies of O₂, F₂, Cl₂ and each metal with a U, and most values of U, were fitted to measured formation enthalpies, which may have included this crystal's."], "values": {"formation energy": -1.0}, "vCPU_hours": 2.1, "longest_run": "Our DFT code, r²SCAN+U relaxation (8 atoms, 560 k-points, spin-polarised, 8 steps): 97 s on 16 vCPUs (Intel Xeon)", "notes_on_the_results": {"notes": ["Its formation energy is from Co's fitted energy, fcc Pd (space group Fm-3m, ferromagnetic in r²SCAN+U, unlike the real metal; the moments lower it by about 10 meV per atom) and O₂'s fitted energy."]}}], "hybrid functionals": [{"method": "B3LYP", "program": "our DFT code", "values": {"formation energy": -1.149}, "vCPU_hours": 2.7, "longest_run": "Our DFT code, B3LYP relaxation (4 atoms, 675 k-points, 5 steps): 2.5 min on 16 vCPUs (AMD EPYC)", "notes_on_the_results": {"notes": ["Its formation energy is from ferromagnetic fcc Co (space group Fm-3m; B3LYP puts this form 191 meV per atom lower than hcp Co), fcc Pd (space group Fm-3m, ferromagnetic in the lowest state that our search found in B3LYP, unlike the real metal) and O₂ molecules."]}}, {"method": "HSE06", "program": "our DFT code", "values": {"formation energy": -1.038}, "vCPU_hours": 2.6, "longest_run": "Our DFT code, HSE06 single point (4 atoms, 675 k-points): 1.8 min on 16 vCPUs (Intel Xeon)", "notes_on_the_results": {"notes": ["Its formation energy is from ferromagnetic fcc Co (space group Fm-3m; HSE06 puts this form 146 meV per atom lower than hcp Co), fcc Pd (space group Fm-3m, ferromagnetic in the lowest state that our search found in HSE06, unlike the real metal; the moments lower it by about 50 meV per atom) and O₂ molecules."]}}, {"method": "HSE06+D3", "program": "our DFT code", "values": {"formation energy": -1.031}, "vCPU_hours": 3.5, "longest_run": "Our DFT code, HSE06+D3 single point (4 atoms, 675 k-points, spin-polarised): 4.8 min on 16 vCPUs (Intel Xeon)", "notes_on_the_results": {"notes": ["Its formation energy is from ferromagnetic fcc Co (space group Fm-3m; HSE06+D3 puts this form 180 meV per atom lower than hcp Co), fcc Pd (space group Fm-3m, ferromagnetic in the lowest state that our search found in HSE06+D3, unlike the real metal; the moments lower it by about 50 meV per atom) and O₂ molecules."]}}, {"method": "HSEsol", "program": "our DFT code", "values": {"formation energy": -1.117}, "vCPU_hours": 3.9, "longest_run": "Our DFT code, HSEsol single point (4 atoms, 675 k-points, spin-polarised): 4.4 min on 16 vCPUs (AMD EPYC)", "notes_on_the_results": {"notes": ["Its formation energy is from ferromagnetic fcc Co (space group Fm-3m; HSEsol puts this form 172 meV per atom lower than hcp Co), fcc Pd (space group Fm-3m, ferromagnetic in the lowest state that our search found in HSEsol, unlike the real metal) and O₂ molecules."]}}, {"method": "PBE0", "program": "our DFT code", "values": {"formation energy": -1.054}, "vCPU_hours": 2.8, "longest_run": "Our DFT code, PBE0 single point (4 atoms, 675 k-points, spin-polarised): 2.6 min on 16 vCPUs (Intel Xeon)", "notes_on_the_results": {"notes": ["Its formation energy is from ferromagnetic fcc Co (space group Fm-3m; PBE0 puts this form 130 meV per atom lower than hcp Co), fcc Pd (space group Fm-3m, ferromagnetic in the lowest state that our search found in PBE0, unlike the real metal) and O₂ molecules."]}}, {"method": "r²SCAN0", "program": "our DFT code", "values": {"formation energy": -1.196}, "vCPU_hours": 4.3, "longest_run": "Our DFT code, r²SCAN0 relaxation (4 atoms, 675 k-points, 5 steps): 6.6 min on 16 vCPUs (Intel Xeon)", "notes_on_the_results": {"notes": ["Its formation energy is from hcp Co (space group P6_3/mmc, antiferromagnetic in the lowest state that our search found in r²SCAN0, unlike the real metal), fcc Pd (space group Fm-3m, ferromagnetic in the lowest state that our search found in r²SCAN0, unlike the real metal) and O₂ molecules."]}}, {"method": "r²SCANh", "program": "our DFT code", "values": {"formation energy": -1.117}, "vCPU_hours": 3.6, "longest_run": "Our DFT code, r²SCANh single point (4 atoms, 675 k-points, spin-polarised): 4.3 min on 16 vCPUs (Intel Xeon)", "notes_on_the_results": {"notes": ["Its formation energy is from ferromagnetic fcc Co (space group Fm-3m; r²SCANh puts this form 136 meV per atom lower than hcp Co), fcc Pd (space group Fm-3m, ferromagnetic in the lowest state that our search found in r²SCANh, unlike the real metal) and O₂ molecules."]}}]}, "without_a_value": [{"methods": ["AM05 in VASP"], "why": "It ran, and gave no value of this that we count. Its report says: Elemental O couldn't be calculated in AM05, so there is no formation energy."}, {"methods": ["SCAN in VASP"], "why": "Our set-up doesn't run it."}, {"methods": ["OFR2 in VASP"], "why": "Our set-up doesn't run it."}]}